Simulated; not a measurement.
{"formula": "Tl5GaF8", "space_group": "F-43m", "property": "refractive index and optical absorption", "method": {"name": "r²SCAN by independent particles, moved to HSE06's gap, without excitons, local fields, phonons or spin–orbit coupling", "program": "dft", "known_error": "In our tests on 54 crystals with direct gaps over 1.2 eV, it missed the refractive index measured below the gap by 3% on average, while Abbe numbers were about a quarter too high, and absorption near the edge was often only half the measured."}, "notes": ["If p, d or f levels of Tl form a band edge, spin–orbit coupling mixes them, which can brighten a weak or forbidden transition, though not one that parity forbids.", "The onsets rest on HSE06's gap, which is too narrow in such halides, and leave out excitons, which lower a real edge and so take back part of that error. In our tests on five, that gap lay from 1.5 eV under the measured edge of absorption to 0.3 above it.", "In our tests on five halides of Tl or Pb, HSE06's gap with the coupling was 0.4 to 1.0 eV narrower than the measured one.", "Coordinates of k are in the reciprocal axes of the conventional cell.", "The remaining notes are on the crystal's structure and ground state.", "Without spin–orbit coupling, the gap in r²SCAN of a halide of Tl or Pb is typically about 10% too narrow.", "With spin–orbit coupling a gap in r²SCAN is usually too narrow, so it needn't be nearer the real one than the gap without."], "caution": "Some of these results are doubtful; see the notes after them.", "structure": {"cell": {"a": 10.837}, "sites": [["Tl", "4a", 0, 0, 0], ["Tl", "16e", 0.6236, 0.6236, 0.6236], ["Ga", "4c", 0.25, 0.25, 0.25], ["F", "16e", 0.3446, 0.3446, 0.3446], ["F", "16e", 0.8568, 0.8568, 0.8568]], "relaxed_in": "r²SCAN", "starting_structure": "a calculated one from the Alexandria database"}, "values": {"refractive_index_at_long_wavelengths": 1.77, "electronic_permittivity": 3.14, "refractive_index_at_589_nm": 1.82, "abbe_number": 22, "onset_of_direct_absorption_at_1_per_μm_eV": 4.76, "onset_above_band_gap_eV": 0.11, "onset_of_direct_absorption_at_10_per_μm_eV": 4.76, "direct_absorption_at_589_nm_per_μm": 0, "efficiency_of_an_ideal_solar_cell_0.5_μm_thick_by_direct_absorption_percent": 0.0}, "ground_state": {"method": "r²SCAN", "program": "dft", "energy_above_hull_meV_per_atom": 94, "magnetic_order": "none"}, "notes_on_the_results": {"notes": ["Every transition is moved up by 0.67 eV, which makes the least direct gap 4.76 eV, as in HSE06. The band gap in HSE06 is 4.65 eV, and without phonons nothing is absorbed between the two.", "The transition across r²SCAN's least direct gap, at a point near k = (0.63, 0.49, 0.37), is weak: its Kane energy 2|p|²/m is 0.57 eV, as a mean over polarisations. The first transition at that point whose mean Kane energy is 1 eV or more lies 0.75 eV higher. But absorption is strong just above that gap, so the transition across the least direct gap doesn't describe the edge.", "Up to 12 eV, the mean ε₂, smoothed by 0.1 eV, has peaks of 5.1 at 5.6 eV, 3.8 at 6.9 eV, 3.3 at 7.8 eV and 2.2 at 9.7 eV.", "Spin–orbit coupling, which is left out, narrows the least direct gap by 0.15 eV, and may move the onsets by as much."]}, "run_times": {"this_property": ["HSE06 single point with band energies (14 atoms, 16 k-points, bands at 3 k-points): 8 s on 16 vCPUs (AMD EPYC).", "r²SCAN single point with independent-particle optics (14 atoms, 4×4×4 k-mesh, 127 bands, k·p interpolation between the k-points): 41 s on 4 vCPUs (Intel Xeon).", "r²SCAN single point with independent-particle optics (14 atoms, 4×4×4 k-mesh, 1 k-point for the optics, 31 empty bands): 21 s on 4 vCPUs (Intel Xeon).", "Together these used 6.3 vCPU-minutes."]}}